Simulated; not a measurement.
{"material": "amorphous Si₅₈Ca₄₂ oxide", "nominal_atomic_percent": {"Ca": 16.28, "O": 61.24, "Si": 22.48}, "how_its_cells_were_made": "The learned potential PET-MAD-S 1.6 cooled 6 melts of about 98 atoms (starting temperature 3600 to 4100 K) at 78 to 91 K/ps, with its pressure corrected to DFT's, to 45% of their starting temperature, and then to 300 K in a few ps. VASP, in r²SCAN+rVV10 without spin, then relaxed each glass's atoms and volume at 0 K. Springs kept the hot anions from pairing. So fast a quench leaves more disorder than a real glass has, and the composition may really crystallise or unmix.", "cell": "Number 4 of 6. One cell's values scatter about the glass's.", "atoms_in_the_cell": {"Ca": 16, "O": 60, "Si": 22}, "structure": {"method": "A learned potential's quench, last relaxed in r²SCAN+rVV10 by our DFT code.", "cubic_cell_side_angstrom": 11.055, "positions_angstrom": {"Ca": [[10.45, 6.42, 1.28], [2.22, 8.13, 10.27], [5.62, 6.88, 10.73], [10.55, 1.88, 0.62], [1.8, 4.65, 9.67], [10.99, 1.95, 8.09], [3.18, 3.08, 6.8], [6.08, 2.49, 4.4], [5.37, 9.63, 3.26], [1.69, 8.56, 3.86], [4.68, 6.41, 4.77], [0.62, 0.68, 4.85], [2.85, 0.93, 2.29], [9.13, 7.4, 8.87], [7.89, 9.79, 0.76], [8.2, 8.57, 5.07]], "O": [[0.31, 9.16, 8.73], [5.25, 3.17, 1.49], [1.84, 6.42, 0.7], [6.3, 7.39, 3.33], [8.56, 3.81, 4.29], [2.76, 1.31, 5.42], [6.2, 10.45, 10.21], [9.89, 10.12, 4.48], [10.41, 2.41, 5.72], [2.25, 4.45, 2.37], [6.87, 5.18, 1.99], [8.73, 6.35, 3.56], [0.85, 2.29, 3.01], [4.09, 5.51, 6.92], [2.18, 2.07, 8.65], [5.85, 1.9, 10.32], [9.24, 9.2, 10.18], [10.21, 5.31, 5.65], [9.82, 10.74, 1.89], [3.63, 3.08, 10.42], [9.75, 4.26, 0.89], [3.81, 6.09, 9.61], [10.86, 4.86, 3.21], [7.24, 1.17, 8.36], [6.0, 4.47, 10.35], [7.75, 2.15, 6.04], [3.27, 10.08, 4.19], [1.04, 8.94, 6.25], [8.21, 0.88, 10.98], [1.23, 10.49, 2.66], [1.12, 4.45, 7.43], [1.83, 1.51, 0.35], [3.41, 8.05, 5.86], [8.57, 4.11, 9.53], [1.54, 4.06, 4.91], [2.28, 7.23, 8.06], [3.0, 6.92, 3.16], [10.95, 8.28, 2.41], [1.37, 6.5, 5.66], [7.14, 6.31, 9.03], [5.96, 8.57, 5.64], [4.28, 8.78, 10.84], [7.93, 7.42, 1.17], [5.15, 0.6, 4.33], [3.65, 0.24, 10.01], [8.77, 1.36, 3.77], [10.84, 0.02, 6.92], [7.63, 10.05, 3.12], [4.77, 7.98, 7.98], [5.06, 4.42, 3.79], [4.27, 10.41, 6.65], [0.54, 9.56, 0.22], [5.27, 2.22, 6.6], [4.36, 5.62, 1.4], [11.02, 3.36, 9.9], [10.67, 0.5, 9.81], [4.71, 10.83, 1.39], [10.48, 5.96, 10.03], [6.75, 3.83, 7.87], [9.53, 8.58, 6.94]], "Si": [[5.37, 4.62, 2.24], [0.75, 5.01, 6.0], [9.56, 5.08, 4.17], [2.74, 1.62, 10.09], [2.79, 5.94, 1.91], [3.9, 6.56, 8.1], [6.69, 2.3, 7.31], [9.93, 4.45, 10.37], [4.67, 10.35, 10.9], [10.82, 9.53, 7.17], [1.98, 7.67, 6.55], [7.13, 4.71, 9.16], [9.0, 10.83, 3.37], [4.72, 8.86, 6.59], [3.87, 0.15, 5.22], [5.17, 3.18, 10.9], [9.01, 2.39, 5.04], [0.12, 9.74, 1.81], [1.11, 3.82, 3.34], [10.62, 10.0, 9.98], [7.42, 6.64, 2.48], [7.01, 0.85, 9.96]]}}, "density": {"method": "The volume that VASP's r²SCAN+rVV10 gave after the learned potential's quench.", "known_error": "It was 4% from the measured density (root mean square) in 45 oxide glasses and dense films.", "g_per_cm3": 2.73}, "thermal_conductivity": {"method": "Calculated by the harmonic theory of Allen and Feldman, in r²SCAN+rVV10 without spin, by our plane-wave PAW DFT code. That relaxed the cell's atoms again at its volume, to 0.003 eV/Å, and found its force constants by perturbation theory, at 500 eV and Γ. They were interpolated to 4×4×4 wavevectors, with the long-ranged forces of the Born charges. A mode's diffusivity sums its couplings to the others by the heat flux, and we gave that sum's delta function a Gaussian's standard deviation of 1.3 meV, which is four spacings of the lower half of the modes. The modes have Bose–Einstein statistics, and the structure is frozen at every temperature. Anharmonicity, the long free paths of sound waves, any electrons' heat and a film's interfaces are left out.", "known_error": "It usually reads low, and it failed its check on films. For about 55 bulk oxide glasses at room temperature, it gave a median 0.8 of the measured value, and 0.65 to 1.1 for eight in ten. About a quarter of those were measured as diffusivities, which we multiplied by our own heat capacities. For 19 oxide and nitride films the median was 0.8 too, but that range was 0.5 to 1.6, and it predicted the changes between one laboratory's films no better than assuming none. In–Zn and In–Ga–Zn oxides read 0.45 to 0.75, and no oxide of Hf or Zr could be checked. Other temperatures are nearly unchecked, and the cold values can be much lower still, as Si₃N₄'s was at 100 K.", "cautions": ["Some of these results are doubtful; see the notes after them."], "at_300_k_w_per_m_k": 0.797, "along_x_y_and_z_at_300_k_w_per_m_k": [0.79, 0.775, 0.827], "by_temperature_w_per_m_k": {"100 K": 0.451, "150 K": 0.596, "200 K": 0.688, "250 K": 0.751, "300 K": 0.797, "400 K": 0.859, "500 K": 0.898, "600 K": 0.923}, "notes_on_the_results": {"cautions": ["In this cell, some interpolated modes away from Γ are imaginary, and are left out."]}}, "dielectric_response": {"method": "Perturbation theory in r²SCAN+rVV10 by our DFT code, on a shifted 2×2×2 mesh, with the ions' part from the harmonic modes at Γ. One soft mode can dominate that part in a cell.", "known_error": "These weren't themselves checked against measurements. In 356 oxide cells both constants were a median 2% above those of a method in VASP, whose static constant erred by about 25% against measured oxides. That one was 1.6 to 1.8 times too high for five of nine films with much La or Zr, and only 0.4 to 0.6 of the four highest measured constants, those of Nb₂O₅, SrTa₂O₆, LaLuO₃ and a bismuth borate.", "electronic_dielectric_constant": 2.61, "static_dielectric_constant": 8.93, "mean_born_charges_e": {"Ca": 2.36, "O": -1.75, "Si": 3.06}}, "run_times": ["r²SCAN+rVV10 relaxation, perturbation theory with a field and Allen–Feldman sums in our DFT code (98 atoms): 463 s on 16 vCPUs (AMD EPYC)."]}